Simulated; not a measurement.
{"formula": "LaY2MgC", "space_group": "P4/mmm", "property": "electric field gradients and quadrupole couplings", "method": {"name": "r²SCAN", "program": "dft", "known_error": "In our tests on 74 crystals, none a known magnet or with a U, 83 quadrupole couplings lay typically 10% from the measured ones, but small ones can be far off, and in four salts with nearly degenerate d orbitals Fe's Mössbauer splittings were mostly 1.6 to 3 times too large."}, "notes": ["The gradients are for atoms at rest. Vzz is the tensor's principal value of largest size. A coupling is the size of eQVzz/h, for the isotope's tabulated quadrupole moment Q (Stone, IAEA, INDC(NDS)-0833, 2021).", "The gradients are those of the magnetic state, whose order, uneven filling of the orbitals or slight distortion can give a site a gradient or an asymmetry that the structure's symmetry forbids. Where it makes a site's atoms differ, the largest is given. An NQR line leaves out the hyperfine field of that order, which would split it."], "caution": "Some of these results are doubtful; see the notes after them.", "structure": {"cell": {"a": 4.976, "c": 5.377}, "sites": [["La", "1a", 0, 0, 0], ["Y", "2e", 0, 0.5, 0.5], ["Mg", "1c", 0.5, 0.5, 0], ["C", "1b", 0, 0, 0.5]], "relaxed_in": "r²SCAN", "starting_structure": "a calculated one from the Alexandria database"}, "values": {"sites": {"La": {"Vzz_1e21_V_per_m2": -31.5, "asymmetry": 0.0, "Vzz_axis": "along c (towards a neighbouring C)", "isotope": "139La", "quadrupole_coupling_size_MHz": 157, "highest_NQR_line_MHz": 33.6}, "Y": {"Vzz_1e21_V_per_m2": -23.2, "asymmetry": 0.05}, "Mg": {"Vzz_1e21_V_per_m2": -1.05, "asymmetry": 0.0, "isotope": "25Mg", "quadrupole_coupling_size_MHz": 5.04, "highest_NQR_line_MHz": 1.51}, "C": {"Vzz_1e21_V_per_m2": -0.04, "asymmetry": 0.0}}}, "ground_state": {"method": "r²SCAN", "program": "dft", "energy_above_hull_meV_per_atom": 76, "magnetic_order": "antiferromagnetic"}, "notes_on_the_results": {"notes": ["At Y, Mg and C, a coarser mesh of k-points may change the gradient by up to a quarter, or by 0.04 × 10²¹ V/m² where it is small.", "The remaining notes are on the crystal's structure and ground state.", "Each spin is spread over several atoms or lies between them. The spin density's absolute value adds up to 0.74 μB per formula unit, and the moments within atomic spheres, without their signs, to 0.07. The state that counts as parallel spins has a net moment of 0.63 μB per formula unit. DFT often gives a metal weak moments that the real one lacks, so this one's may not be real."]}, "run_times": {"this_property": ["r²SCAN single point with electric field gradients, 2 runs (10 atoms, spin-polarised): 73 s (9×9×9 k-mesh) and 99 s (1,600 k-points) on 4 vCPUs (Intel Xeon)."]}}